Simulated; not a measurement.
{"formula": "ScTiSbO6", "space_group": "P-31c", "property": "point defect", "of": {"defect": "Ti on Sc's site"}, "method": {"name": "HSE06 supercell at one k-point, with the atoms held where r²SCAN left them after a search in PBEsol, and corrected for its size", "program": "VASP 6.6.1, with our DFT code for the band gap and the permittivities, and pydefect 0.10.1 for the correction"}, "notes": ["Charges from +1 to −1 were calculated, in a supercell of 72 atoms whose images lie 10.2 Å apart. There, at one mean-value k-point, away from Γ, VASP relaxed eleven defect structures with PBEsol, and then, with r²SCAN, the best at each charge that the defect held. A relaxation stops, often at its first step in the second functional, once it is predicted to gain under 4 meV more in the first or 8 meV in the second, and that gain is counted. One that runs out of steps may have up to 50 meV left. The size correction (after Kumagai and Oba) uses a static permittivity of 27 to 28 by axis.", "Where Ti has a partly filled d or f shell, its levels are less sure, since its structures and spins come from semilocal functionals, and a hybrid too can misplace such a shell.", "Each charge's spin was chosen at a k-point that splits degenerate levels, and in PBEsol unless another came close there, so a higher one may be the true one. Only the nearest neighbours are listed, so longer bonds may be left out.", "In such a compound of Ti, HSE06's gap may be too wide as well as too narrow, and the levels' depths err with it.", "The remaining notes are on the crystal's structure and ground state.", "In a wide-gap oxide of Ti, V, Nb, Ta, Mo or W, the gap in r²SCAN is typically 0 to 15% below the measured edge of absorption, by our tests."], "caution": "Some of these results are doubtful; see the notes after them.", "values": {"host_band_gap_eV": 4.44, "stable_charges": null, "transition_levels": [{"charges": "+1/0", "above_valence_band_eV": 3.1, "below_conduction_band_eV": 1.33}, {"charges": "0/-1", "above_valence_band_eV": null, "below_conduction_band_eV": null}]}, "structure": {"cell": {"a": 5.103, "c": 9.12}, "sites": [["Sc", "2b", 0, 0, 0], ["Ti", "2c", "1/3", "2/3", 0.25], ["Sb", "2d", "2/3", "1/3", 0.25], ["O", "12i", 0.0025, 0.3497, 0.1334]], "relaxed_in": "r²SCAN", "starting_structure": "a calculated one from the Alexandria database"}, "ground_state": {"method": "r²SCAN", "program": "our DFT code", "energy_above_hull_meV_per_atom": 58, "magnetic_order": "none"}, "notes_on_the_results": {"notes": ["VASP then ran HSE06 on three of the defect's structures and on the perfect cell, with the atoms held. Those are the states that were stable in r²SCAN or might become so, with any other spin that lay lowest in PBEsol but that neither of the two could hold, and the hybrid hasn't tested any other charge. The valence-band top is the perfect cell's highest level, moved by r²SCAN's step from its k-point to the true top, and the gap of 4.4 eV is HSE06's by our DFT code. These values leave out spin–orbit coupling, which hardly changes the ground state's gap.", "A carrier is widely spread in the hybrid. In so small a cell its exchange with itself and the size correction then make its level too deep, so that isn't settled.", "As the Fermi level rises through the gap, the defect's charge seems to go from +1 to 0, then −1. (+1/0) lies 3.10 eV above the valence-band top and 1.33 eV below the conduction-band bottom. (0/−1) isn't settled, and came out 4.37 eV above the valence-band top and 0.07 eV below the conduction-band bottom.", "Counting from the valence-band top, the study from r²SCAN's energies, in the same gap, has (+1/0) at 3.48 eV; (0/−1) at 3.93 eV.", "At a charge of +1, it has 6 O at 2.01 to 2.07 Å, where Sc had 6 O at 2.15 Å. At a charge of 0, with one unpaired electron and 90% of the atoms' spin on one Ti, it has 6 O at 2.08 to 2.13 Å, where Sc had 6 O at 2.15 Å. At a charge of −1, with two unpaired electrons and 45% of the atoms' spin on one Ti, it has 6 O at 2.08 Å, where Sc had 6 O at 2.15 Å.", "At a charge of −1 a carrier has a wide orbital, which in so small a cell gains up to 0.16 eV too much by exchange with itself, so it may be bound that much less."], "on_the_method": {"known_error": "This sort of defect wasn't checked systematically, but donors' levels deeper than 0.1 eV were 0.3 eV from measured ones on average, and anion vacancies' 0.5 eV."}}, "run_times": {"this_property": ["Our DFT code, r²SCAN single point (18 atoms, 48 k-points): 11 s on 4 vCPUs (Intel Xeon).", "Our DFT code, HSE06 single point with band energies (18 atoms, 32 k-points, bands at 1 k-point): 31 s on 16 vCPUs (Intel Xeon).", "Our DFT code, r²SCAN single point with band energies (18 atoms, 144 k-points, bands at 4 k-points): 23 s on 4 vCPUs (Intel Xeon).", "Our DFT code, r²SCAN DFPT Γ-point phonons, permittivity and Born charges with their ground state (18 atoms, 48 k-points, further k-points of its own for the field's response): 26 s on 16 vCPUs (AMD EPYC).", "pydefect, finite-size charge corrections, 13 runs: 1 to 3 s each on 4 vCPUs (AMD EPYC), summing to 27 s.", "Its runs, timed or not, include those on the perfect crystal, and the semilocal search for the defect's structures."]}}